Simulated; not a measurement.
{"formula": "Mn2VAl", "space_group": "Fm-3m", "property": "relaxed structure and ground state", "method": {"name": "LDA", "program": "dft", "in_general": "The crystal is relaxed with density functional theory in a plane-wave PAW code, using LDA, the local density approximation, with spin. DFT starts from a learned potential's guess (PET-MAD or PET-OMat) where that lies near the starting structure, and from the starting structure too where the guess goes far. A few collinear magnetic orders are tried wherever a moment survives, and the relaxation keeps the starting symmetry unless such an order lowers it. All this is at 0 K, for perfectly ordered crystals, without zero-point energy, spin–orbit coupling, a Hubbard U or long-range dispersion forces.", "caveats": ["Its PAW files were made for PBE, and in tests two programs' LDA formation energies typically differed by 0.01 eV per atom, and by 0.02 in oxides."]}, "values": {"volume_Å3_per_atom": 11.44, "density_g_per_cm3": 6.82, "formation_energy_eV_per_atom": -0.259, "band_gap_eV": 0.0, "magnetic_order": "ferrimagnetic", "net_spin_moment_μB_per_formula_unit": 1.91, "largest_atomic_spin_moment_μB": 1.14}, "structure": {"cell": {"a": 5.678}, "sites": [["Mn", "8c", 0.25, 0.25, 0.25], ["V", "4a", 0, 0, 0], ["Al", "4b", 0.5, 0.5, 0.5]], "relaxed_in": "LDA", "starting_structure": "a calculated one from the Materials Project", "before_relaxation": {"space_group": "Fm-3m", "cell": {"a": 6.061}, "sites": [["Mn", "8c", 0.25, 0.25, 0.25], ["V", "4a", 0, 0, 0], ["Al", "4b", 0.5, 0.5, 0.5]]}}, "notes_on_the_results": {"notes": ["Relaxed Mn₂VAl: space group Fm-3m, 4 atoms in the primitive cell, 11.44 Å³ per atom, 6.82 g/cm³", "Neighbours: Mn has 4 V at 2.46 Å, 4 Al at 2.46 Å and 6 Mn at 2.84 Å. V has 8 Mn at 2.46 Å and 6 Al at 2.84 Å. Al has 8 Mn at 2.46 Å and 6 V at 2.84 Å.", "DFT ends in this structure both from the starting structure and from a learned potential's guess.", "Formation energy: −0.259 eV per atom, from α-Mn (space group I-43m), bcc V (space group Im-3m) and fcc Al (space group Fm-3m).", "Magnetism: ferrimagnetic, with a net moment of 1.91 μB per formula unit (μ₀M = 0.486 T). The moments within atomic spheres, whose radii are about 0.4 of each atom's shortest bond and so grow with it, are Mn 1.14, V −0.44 μB.", "This is the lowest state found from 14 collinear starts. On the structure relaxed from parallel spins, rougher runs with fewer k-points give the states these energies in meV per Mn, by the share of pairs that are opposed: this order (all of Mn–V at 2.46 Å and none of Mn–Mn at 2.84 Å), 0; half of Mn–Mn at 2.84 Å (0.7 μB on Mn and 0.1 μB on V), +28; 2/3 of Mn–Mn at 2.84 Å (0.5 μB on Mn and no moment on V), +34. Some spins of a parallel start turned over by themselves, so there is no relaxed parallel state to compare with. The list leaves out the state without moments, which lies at +39.", "Band gap (LDA): none, so it is a metal. The density of states at the Fermi level, averaged over about 0.1 eV, is 0.73 per eV per atom. Its spin polarisation is 76%, in favour of the minority spin."]}, "run_times": {"this_calculation": ["LDA single point, 9 runs (spin-polarised): from 3 s (4 atoms, 6×6×6 k-mesh) to 56 s (8 atoms, 432 k-points, light settings) on 4 vCPUs, summing to 1.9 min.", "LDA single point (8 atoms, 432 k-points, spin-polarised, light settings): 22 s on 16 vCPUs (AMD EPYC).", "LDA relaxation, 4 runs (4 atoms, spin-polarised): from 4 s (7×7×7 k-mesh, 2 steps) to 10 s (17×17×17 k-mesh, 4 steps) on 4 vCPUs, summing to 27 s.", "LDA single point, 11 runs (light settings): from 3 s (4 atoms, 9×9×9 k-mesh) to 12 s (8 atoms, 432 k-points, spin-polarised) on 4 vCPUs, summing to 65 s.", "LDA single point with band energies (4 atoms, 17×17×17 k-mesh, bands at 145 k-points, spin-polarised): 11 s on 4 vCPUs (Intel Xeon).", "Together these used 20 vCPU-minutes."]}}